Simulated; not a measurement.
{"formula": "Ba2Pb(AsO4)2", "space_group": "R-3m", "property": "spin–orbit splittings at the band edges", "method": {"name": "r²SCAN with spin–orbit coupling", "program": "dft", "known_error": "In our tests on 11 semiconductors with no atom heavier than tellurium, r²SCAN's split-off energies were typically 5% under the measured ones (in Carrier and Wei, arXiv:cond-mat/0403409), while its gaps are usually too narrow, and its spin splittings have had only one test against measurement (Sakano et al., arXiv:1205.3005)."}, "notes": ["The bands, and so the gap, were made self-consistent with spin–orbit coupling, with no atom moved.", "The crystal has an inversion, which with time reversal keeps every level twofold, so no band's spins are split.", "Coordinates of k are in the reciprocal axes of the conventional cell.", "The remaining notes are on the crystal's structure and ground state.", "The gap in r²SCAN is typically 20 to 30% too narrow, by our tests.", "With spin–orbit coupling a gap in r²SCAN is usually too narrow, so it needn't be nearer the real one than the gap without."], "values": {"r²SCAN_gap_without_the_coupling_eV": 4.48, "r²SCAN_gap_with_the_coupling_eV": 4.02, "valence_top_at": "near k = (0.17, 0.42, 1)", "conduction_bottom_at": "zone-boundary point k = (0.5, 0, 0.5)", "valence_spin_splitting_meV": 0, "valence_spin_splitting_coefficient_α_eV_Å": 0, "conduction_spin_splitting_meV": 0, "conduction_spin_splitting_coefficient_α_eV_Å": 0}, "structure": {"cell": {"a": 5.744, "c": 21.023}, "sites": [["Ba", "6c", 0, 0, 0.2051], ["Pb", "3a", 0, 0, 0], ["As", "6c", 0, 0, 0.4037], ["O", "6c", 0, 0, 0.3243], ["O", "18h", 0.1608, 0.8392, 0.5687]], "relaxed_in": "r²SCAN", "starting_structure": "a calculated one, made by putting other elements into a structure from the Materials Project or the Crystallography Open Database and relaxing it with the learned potential PET-OMat"}, "ground_state": {"method": "r²SCAN", "program": "dft", "energy_above_hull_meV_per_atom": 11, "magnetic_order": "none"}, "notes_on_the_results": {"notes": ["Without the coupling, neither edge is a threefold level that lies clear of the other bands, so no split-off energy is given."]}, "run_times": {"this_property": ["r²SCAN+SOC single point with band energies (13 atoms, 4×4×4 k-mesh, with a search for the band edges over many further k-points): 17 s on 16 vCPUs (Intel Xeon)."]}}